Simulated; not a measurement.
{"formula": "C2H6N4S", "space_group": "C2/c", "property": "relaxed structure and formation energy", "method": {"name": "r²SCAN+rVV10", "program": "dft", "known_error": "On molecular and organic crystals with hydrogen in our tests, none with a Hubbard U, it put 14 formation energies 0.1 eV per atom below their measured enthalpies, and made volumes 5% too small, on average. Its competing phases and elements may have used any of our builds. Put on one zero, their energies agreed within 0.13 meV per atom in nine of ten, but about one magnetic run in fifty ended in another state."}, "notes": ["The hull is built from a list of measured and predicted phases of these elements, in the same method. Most of those were relaxed by a learned potential and then loosely by DFT, which in a few left the potential's cell as it was.", "The formation energy leaves out zero-point energy, which matters with so much hydrogen, and in our tests those of compounds rich in N–H bonds lay 0.06 to 0.19 eV per atom below their measured enthalpies.", "The cohesive energy is relative to free atoms, and not to free molecules.", "The groups are judged by their atoms' distances, and leave out bonds to metals.", "A label such as C1 counts that element's sites, in the structure's order.", "The formation energy is relative to graphite, H₂ molecules, N₂ molecules and orthorhombic S₈.", "In a crystal of molecules, the gap in r²SCAN+rVV10 was typically 35 to 45% narrower than by G₀W₀ in our tests."], "values": {"formation_energy_eV_per_atom": -0.224, "energy_above_hull_meV_per_atom": 34, "cohesive_energy_eV_per_atom": 4.2, "band_gap_eV": 3.4, "gap_is_direct": false, "least_direct_gap_eV": 3.46, "density_g_per_cm3": 1.63, "volume_Å3_per_atom": 9.25, "magnetic_order": "none", "covalent_groups_of_non_metals_per_formula_unit": {"C2H6N4S": 1}, "dimensions_of_bonding": 0, "is_polar": false, "nearest_neighbours_Å": {"H–N": 1.01, "C–N": 1.33, "C–S": 1.74}, "neighbours": {"C1": "2 N at 1.34 Å (115° apart) and 1 S at 1.74 Å", "C2": "3 N (1 at 1.33 and 2 at 1.34 Å)", "H1 and H5": "1 N at 1.02 Å, facing 1 S at 2.44 Å (N–H···S 152 to 162°)", "H2 and H3": "1 N at 1.01 Å, facing 1 S at 2.54 to 2.69 Å (N–H···S 135 to 154°)", "H4": "1 N at 1.03 Å, facing 1 N at 1.97 Å (N–H···N 172°)", "H6": "1 N at 1.02 Å, facing 1 S at 2.23 Å (N–H···S 133°)", "N1, N2 and N3": "2 H at 1.01 to 1.03 Å (118 to 120° apart) and 1 C at 1.33 to 1.34 Å", "N4": "2 C at 1.34 Å (125° apart)", "S": "1 C at 1.74 Å"}, "lowest_mixture_of_other_formulas": [{"formula": "C3H6N6", "space_group": "P2_1/c", "share_of_atoms": 0.641, "formation_energy_eV_per_atom": -0.23}, {"formula": "(NH4)2S5", "space_group": "P2_1/c", "share_of_atoms": 0.192, "formation_energy_eV_per_atom": -0.3, "structure_is_from": "the Materials Project"}, {"formula": "(NH4)2S", "space_group": "Fm-3m", "share_of_atoms": 0.141, "formation_energy_eV_per_atom": -0.377, "structure_is_from": "OQMD"}, {"formula": "C", "share_of_atoms": 0.026}], "energy_above_that_mixture_meV_per_atom": 34}, "measured": ["Measured at 295 K: a = 13.505 Å, b = 5.380 Å, c = 14.111 Å and β = 95.05° (Janczak and Perpétuo, Acta Crystallographica C, 2008; COD 2016488). The relaxed volume is 5.8% smaller. In the measured cell, the relaxed fractional coordinates put every atom but H within 0.12 Å of its measured place, and every H within 0.29 Å. A measured place of H is often rough, above all where it was found with X-rays, which hardly see H and put it too near the atom that it is bonded to.", "Measured: volume 9.82 Å³/atom (295 K, diffraction)."], "structure": {"cell": {"a": 13.436, "b": 5.314, "c": 13.514, "beta": 94.47}, "sites": [["C", "8f", 0.1604, -0.0041, 0.0879], ["C", "8f", 0.1873, 0.2846, 0.3647], ["H", "8f", 0.0419, 0.1676, 0.3349], ["H", "8f", 0.0491, 0.1986, 0.0156], ["H", "8f", 0.0577, 0.4829, 0.3686], ["H", "8f", 0.1689, 0.2904, 0.9893], ["H", "8f", 0.1793, 0.0606, 0.7992], ["H", "8f", 0.2007, 0.455, 0.6581], ["N", "8f", 0.088, 0.3159, 0.3522], ["N", "8f", 0.1236, 0.1848, 0.031], ["N", "8f", 0.2239, 0.0632, 0.3393], ["N", "8f", 0.2399, 0.4769, 0.4061], ["S", "8f", 0.0755, 0.1786, 0.6502]], "relaxed_in": "r²SCAN+rVV10", "before_relaxation": {"source": "a measured one from the Crystallography Open Database", "space_group": "C2/c", "cell": {"a": 13.505, "b": 5.38, "c": 14.111, "beta": 95.05}, "sites": [["C", "8f", 0.1589, 0.0028, 0.0886], ["C", "8f", 0.1893, 0.3016, 0.3642], ["H", "8f", 0.0524, 0.214, 0.3351], ["H", "8f", 0.0599, 0.19, 0.0186], ["H", "8f", 0.0688, 0.472, 0.3647], ["H", "8f", 0.1583, 0.272, 0.9972], ["H", "8f", 0.1879, 0.023, 0.809], ["H", "8f", 0.2147, 0.436, 0.6605], ["N", "8f", 0.091, 0.334, 0.3526], ["N", "8f", 0.1224, 0.1817, 0.0309], ["N", "8f", 0.2247, 0.0848, 0.3379], ["N", "8f", 0.2415, 0.4883, 0.4059], ["S", "8f", 0.0754, 0.1622, 0.6511]]}}, "notes_on_the_results": {"notes": ["DFT reaches this structure both by itself and after a learned potential has taken the relaxation's first steps. No distortion of lower symmetry was looked for, except any that an order of spins or orbitals brings, so the crystal may be unstable against one.", "Its volume ends 6% smaller than in the measured structure from which it began. The calculation leaves out thermal and zero-point expansion.", "Through its 2 N and 1 S, C1 shares a corner with 1 C (C–N–C 125°). Through its 3 N, C2 shares a corner with 1 C (C–N–C 125°).", "The strongest bonds, judged by their lengths, form separate C₂H₆N₄S groups, and the shortest contact between those is H–N at 1.97 Å. Between atoms other than H it is N–N at 2.99 Å.", "Another structure of this formula, a measured one (COD 2108434) in space group P-1, made of separate CH₆N₃ and SCN groups, lies 6 meV per atom above the crystal.", "The relaxed crystal is itself among the listed phases, and the Materials Project or the COD lists a sample in its space group.", "No moments survive from a start with parallel spins.", "The band gap is indirect, from a point near k = (1, 0.37, −0.08) to the zone-boundary point k = (1, 0, 0). The least direct gap lies at a point near k = (1, 0.18, 0). Here k is in the reciprocal axes of the conventional cell."]}, "run_times": {"relaxation_and_ground_state": ["The learned potential PET-MAD, first guess at the structure, which DFT may not use (52 atoms): 28 s on 4 vCPUs (Intel Xeon).", "r²SCAN+rVV10 single point, 2 runs (52 atoms, 24 k-points, spin-polarised): 8 to 20 s each on 16 vCPUs.", "r²SCAN+rVV10 relaxation, 4 runs (52 atoms): from 13 s (15 k-points, 9 steps) to 44 s (24 k-points, 11 steps) on 16 vCPUs, summing to 93 s.", "r²SCAN+rVV10 single point with band energies, 3 runs (52 atoms, 24 k-points): from 5 s (bands at 15 k-points) to 40 s (bands at 53 k-points) on 16 vCPUs, summing to 62 s.", "Together these used 51 vCPU-minutes."]}}